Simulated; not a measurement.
{"formula": "Sr6PtP2N", "space_group": "P2_1/c", "property": "magnetic ground state among collinear orders", "method": {"name": "r²SCAN+rVV10", "program": "dft", "known_error": "On insulators without a U in our tests, it told rightly whether a magnet has a net moment or is an antiferromagnet in 124 of 135, missed measured ordered moments by 0.4 μB on average, and gave an order to 9 of 22 that really have none. Its competing phases and elements may have used any of our builds. Put on one zero, their energies agreed within 0.13 meV per atom in nine of ten, but about one magnetic run in fifty ended in another state."}, "notes": ["The moments are spins alone, and a site's is that within a sphere whose radius is about 0.4 of its atom's shortest bond.", "A label such as Sr1 counts that element's sites, in the structure's order.", "The values leave out spin–orbit coupling."], "caution": "Some of these results are doubtful; see the notes after them.", "values": {"magnetic_order": "antiferromagnetic", "kind_of_order_is_decided_in_this_method": true, "net_moment_μB_per_formula_unit": 0.0, "site_moments_μB": {"Sr1": [0.01, -0.01], "Sr2": [0.02, -0.02], "Sr3": [0.01, -0.01], "Pt": [0.03, -0.03], "P": [0.01, -0.01]}, "list_of_orders": [{"order": "spins opposed in all of the Pt–Pt pairs at 7.13 Å and half at 7.32 Å", "energy_meV_per_magnetic_atom": -5.5}, {"order": "the ground state's order (spins opposed in all of the Pt–Pt pairs at 7.13 Å and none at 7.32 Å)", "energy_meV_per_magnetic_atom": -3.2}, {"order": "spins opposed in all of the Pt–Pt pairs at 7.13 Å and all at 7.32 Å", "energy_meV_per_magnetic_atom": -1.8}, {"order": "parallel spins", "energy_meV_per_magnetic_atom": 0}]}, "structure": {"cell": {"a": 7.133, "b": 7.81, "c": 12.388, "beta": 124.03}, "sites": [["Sr", "4e", 0.1374, 0.1727, 0.4354], ["Sr", "4e", 0.2667, 0.7069, 0.4332], ["Sr", "4e", 0.4034, 0.0536, 0.2683], ["Pt", "2a", 0, 0, 0], ["P", "4e", 0.2129, 0.0905, 0.7491], ["N", "2d", 0.5, 0, 0.5]], "relaxed_in": "r²SCAN+rVV10", "starting_structure": "a calculated one from the Alexandria database"}, "ground_state": {"method": "r²SCAN+rVV10", "program": "dft", "energy_above_hull_meV_per_atom": 83}, "notes_on_the_results": {"notes": ["By their coarse meshes of k-points, the list's energies can be several meV off.", "Spins are opposed in all of the Pt–Pt pairs at 7.13 Å and in none at 7.32 Å. Each spin is spread over several atoms or lies between them. The spin density's absolute value adds up to 0.93 μB per formula unit, and the moments within atomic spheres, without their signs, to 0.13. The state that counts as parallel spins has a net moment of 1.00 μB per formula unit.", "This is the lowest state found from 25 collinear starts. The list's distances and energies, per Pt, are from rougher runs with fewer k-points, on the structure relaxed from parallel spins. With the full k-points, and relaxed only where that promised a gain, this state lies 4.5 meV per Pt below parallel spins. Relaxing this order promised next to no gain, so its structure is the one to which the parallel start relaxed. Most of the moment lies outside the spheres of the atoms that count as magnetic, so these energies aren't couplings between those atoms' spins. The list leaves out the starts that lost their opposed spins, or that were compared only on other k-points, and some higher states. With the full k-points, the start that is lowest in the list ends 1.2 meV per Pt above this order, before either is relaxed. On the structure relaxed from parallel spins, this order lies 4.5 meV per Pt below them with the full k-points, and 4.6 below them with a finer mesh.", "The ground state's band edges weren't searched for again with spin–orbit coupling, so its gap with that may be too wide."]}}